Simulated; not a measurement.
{"formula": "Hf3ZrO", "space_group": "Cm", "property": "plasma frequency and Fermi velocity", "method": {"name": "r²SCAN", "program": "The DFT code and BoltzTraP2 26.3.1", "known_error": "In our tests on 28 metals, its plasma frequencies missed the measured ones by 13% in the median and were mostly too high, most of all in the magnets Fe and FeSn, at 1.7 and 2.6 times the measured."}, "notes": ["BoltzTraP2 interpolated the bands from 311 irreducible k-points. The sums over the Fermi surface are at 300 K, without spin–orbit coupling. The plasma frequency is Drude's, unscreened. All electrons are taken to have one mean free path λ, which isn't calculated. Correlations that make electrons heavier are left out."], "values": {"plasma_frequency_eV": 2.38, "rms_fermi_velocity_1e5_m_per_s": 2.76, "resistivity_times_mean_free_path_1e-16_ohm_m2": 25.5, "lowest_plasma_frequency_eV": 1.85, "highest_plasma_frequency_eV": 2.78, "resistivity_times_mean_free_path_along_best_axis_1e-16_ohm_m2": 19.2, "resistivity_times_mean_free_path_along_worst_axis_1e-16_ohm_m2": 41.7}, "structure": {"cell": {"a": 10.255, "b": 6.443, "c": 5.625, "beta": 89.98}, "sites": [["Hf", "2a", 0, 0, 0], ["Hf", "2a", 0.2465, 0, 0.6654], ["Hf", "4b", 0.248, 0.2492, 0.1669], ["Hf", "4b", 0.4971, 0.25, 0.4879], ["Zr", "2a", 0.4955, 0, 0.9979], ["Zr", "2a", 0.7486, 0, 0.675], ["O", "2a", 0.1178, 0, 0.3368], ["O", "2a", 0.3762, 0, 0.339]], "relaxed_in": "r²SCAN", "starting_structure": "a calculated one from the Alexandria database"}, "ground_state": {"method": "r²SCAN", "program": "dft", "energy_above_hull_meV_per_atom": 59, "magnetic_order": "none"}, "notes_on_the_results": {"notes": ["The plasma frequency is 2.78 eV at 2° from the normal to the bc plane, 2.40 along b and 1.85 at 2° from c, with a root mean square of 2.38. On their own k-mesh, these sums have 0.53 states per eV and atom at the Fermi level.", "The resistivity times λ is 19.2 × 10⁻¹⁶ Ω m² at 2° from the normal to the bc plane, 24.0 along b and 41.7 at 2° from c, with a harmonic mean of 25.5."]}, "run_times": {"this_property": ["r²SCAN single point with band energies, 3 runs (10 atoms, 240 k-points): from 15 s (bands at 117 k-points) to 39 s (bands at 320 k-points) on 16 vCPUs (AMD EPYC), summing to 84 s.", "BoltzTraP2, band interpolation and Boltzmann transport, 2 runs (10 atoms, 5 bands): 3 s (117 irreducible k-points) and 3 s (311 irreducible k-points) on 4 vCPUs (AMD EPYC).", "Together these used 23 vCPU-minutes."]}}